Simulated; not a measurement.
{"series": "Co(Me-amd)2* → Co(CH3NC(CH2)NCH3)(Me-amd)* + H* (Me-amd is N,N'-dimethylacetamidinate, C4H9N2) on CoSi₂(111)", "what_changes": "the layer that covers the face", "about": "These values are gathered from the members' own records, and the series may have further members that aren't given here. A pair of members is compared in the methods that have both. The methods disagree on it if two put it in opposite orders, each by more than any stated margin, and it's otherwise too close to tell if one is within that margin. Signs are counted likewise. A percentage is null where the mean size is within the margin. Agreement between methods doesn't show that they're right.", "quantities": [{"quantity": "the top above the free molecule, in eV", "methods_and_checks": ["Plane-wave PAW DFT. rev-vdW-DF2 made the structures and vibrations, from starts that learned potentials proposed, and r²SCAN+rVV10, optB88-vdW and RPBE are single points on those structures. optB88-vdW is close kin to rev-vdW-DF2, so their agreement shows little. RPBE has no dispersion, so it binds large fragments too weakly, to the slab and to each other. A star marks what is adsorbed. Energies are electronic, with no zero-point energy unless they say so. PET-MAD ran with D3 dispersion. A covered cell keeps its whole layer, and no barrier to getting through that is counted. Against 15 barriers of small molecules on Ru, Rh, Ir and NiAl, derived from measurements (three are those of functionals that match molecular beams, one of them RPBE), the mean absolute error was 0.41 eV (46% of the mean size) in rev-vdW-DF2, 0.50 (55%) in r²SCAN+rVV10, 0.35 (39%) in optB88-vdW and 0.16 (18%) in RPBE. On average rev-vdW-DF2 put the 7 from the gas 0.56 eV (77%) too low, the 5 splittings on the surface 0.29 eV (31%) too low and the 3 recombinations 0.28 eV (22%) too high. In rev-vdW-DF2, 29 differences between them of over 0.2 eV (0.87 on average) were 58% off, and 86% had the right sign. So rev-vdW-DF2 missed our pass mark (0.2 eV and 25%, with differences under 50% off and 85% right in sign). RPBE met it. Trends between faces are barely tested. No measured case had a halogen, a precursor or a large ligand, or was on Mo or a silicide. That check is of clean faces. Among spectators only two values were checked, water's binding among O on Ru and CO's barrier to burning among O on Rh (with 0.44 of a layer, against the measured 0.5), and the mean absolute error was 0.18 eV (20% of the mean size) in rev-vdW-DF2, 0.33 (37%) in r²SCAN+rVV10, 0.18 (21%) in optB88-vdW and 0.27 (30%) in RPBE. These are too few for a pass."], "members": [{"member": "none", "rev-vdW-DF2": -3.42, "r²SCAN+rVV10": -3.65, "optB88-vdW": -3.28, "RPBE": -0.73}, {"member": "Me-amd*, 3 in the cell, or 2.0 a nm² (Me-amd is N,N'-dimethylacetamidinate, C4H9N2)", "note": "Its own record lists doubts. ", "rev-vdW-DF2": -1.84, "r²SCAN+rVV10": -1.64, "optB88-vdW": -2.01, "RPBE": 2.08}, {"member": "N(CH3)2*, 4 in the cell, or 2.7 a nm²", "note": "Its own record lists doubts.", "rev-vdW-DF2": -2.32, "r²SCAN+rVV10": -2.43, "optB88-vdW": -2.35, "RPBE": 1.56}, {"member": "CH3*, 8 in the cell, or 5.4 a nm²", "note": "Its own record lists doubts.", "rev-vdW-DF2": -1.48, "r²SCAN+rVV10": -1.38, "optB88-vdW": -1.63, "RPBE": 2.42}, {"member": "Co*, 9 in the cell, or 6.1 a nm²", "note": "Its own record lists doubts.", "rev-vdW-DF2": -3.53, "r²SCAN+rVV10": -3.27, "optB88-vdW": -3.53, "RPBE": -0.49}, {"member": "I*, 9 in the cell, or 6.1 a nm²", "note": "Its own record lists doubts.", "rev-vdW-DF2": 0.89, "r²SCAN+rVV10": 0.83, "optB88-vdW": 0.67, "RPBE": 2.66}, {"member": "Cl*, 12 in the cell, or 8.1 a nm²", "note": "Its own record lists doubts.", "rev-vdW-DF2": 0.76, "r²SCAN+rVV10": 0.71, "optB88-vdW": 0.43, "RPBE": 2.71}, {"member": "H*, 12 in the cell, or 8.1 a nm²", "note": "Its own record lists doubts. ", "rev-vdW-DF2": -2.87, "r²SCAN+rVV10": -2.67, "optB88-vdW": -3.07, "RPBE": -0.08}, {"member": "Si*, 24 in the cell, or 16.1 a nm²", "note": "Its own record lists doubts.", "r²SCAN+rVV10": -2.6, "optB88-vdW": -2.53, "RPBE": 0.02}]}]}